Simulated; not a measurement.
{"formula": "C2H10AlN", "space_group": "P2_1/c", "property": "spin–orbit splittings at the band edges", "method": {"name": "r²SCAN with spin–orbit coupling", "program": "dft", "known_error": "In our tests on 11 semiconductors with no atom heavier than tellurium, r²SCAN's split-off energies were typically 5% under the measured ones (in Carrier and Wei, arXiv:cond-mat/0403409), while its gaps are usually too narrow, and its spin splittings have had only one test against measurement (Sakano et al., arXiv:1205.3005)."}, "notes": ["The bands, and so the gap, were made self-consistent with spin–orbit coupling, with no atom moved.", "The crystal has an inversion, which with time reversal keeps every level twofold, so no band's spins are split.", "The remaining notes are on the crystal's structure and ground state.", "In a crystal of molecules, the gap in r²SCAN+rVV10 was typically 35 to 45% narrower than by G₀W₀ in our tests."], "values": {"r²SCAN_gap_without_the_coupling_eV": 5.54, "r²SCAN_gap_with_the_coupling_eV": 5.54, "valence_top_at": "Γ", "conduction_bottom_at": "Γ", "valence_spin_splitting_meV": 0, "valence_spin_splitting_coefficient_α_eV_Å": 0, "conduction_spin_splitting_meV": 0, "conduction_spin_splitting_coefficient_α_eV_Å": 0}, "structure": {"cell": {"a": 8.412, "b": 5.659, "c": 10.906, "beta": 104.49}, "sites": [["N", "4e", 0.2287, 0.1789, 0.3276], ["H", "4e", -0.0004, 0.187, 0.4571], ["H", "4e", 0.0608, 0.7276, 0.8362], ["H", "4e", 0.1281, 0.2545, 0.2667], ["H", "4e", 0.2674, 0.0376, 0.9566], ["H", "4e", 0.2342, 0.5882, 0.694], ["H", "4e", 0.2907, 0.5656, 0.0534], ["H", "4e", 0.3671, 0.0063, 0.8319], ["H", "4e", 0.3622, 0.1599, 0.1867], ["H", "4e", 0.4443, 0.2112, 0.9566], ["H", "4e", 0.4208, 0.5467, 0.8125], ["Al", "4e", 0.1273, 0.5274, 0.9412], ["C", "4e", 0.3332, 0.3683, 0.3974], ["C", "4e", 0.3165, 0.0426, 0.2499]], "relaxed_in": "r²SCAN+rVV10", "starting_structure": "a measured one from the Crystallography Open Database"}, "ground_state": {"method": "r²SCAN+rVV10", "program": "dft", "energy_above_hull_meV_per_atom": 267, "magnetic_order": "none"}, "notes_on_the_results": {"notes": ["Without the coupling, neither edge is a threefold level that lies clear of the other bands, so no split-off energy is given.", "The remaining notes are on the crystal's structure and ground state.", "Its volume ends 8% smaller and its cell's b ends 6% shorter than in the measured structure from which it began. The calculation leaves out thermal and zero-point expansion."]}, "run_times": {"this_property": ["r²SCAN single point, 2 runs (56 atoms): 6 s (24 k-points) and 9 s (80 k-points) on 16 vCPUs (AMD EPYC).", "r²SCAN single point with band energies, 2 runs (56 atoms, 24 k-points): 8 s (bands at 5 k-points) and 14 s (bands at 60 k-points) on 16 vCPUs (AMD EPYC).", "r²SCAN+SOC single point with band energies (56 atoms, 24 k-points, with a search for the band edges over many further k-points): 19 s on 16 vCPUs (AMD EPYC).", "Together these used 15 vCPU-minutes."]}}